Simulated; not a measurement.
{"formula": "CsK2Mg3H9", "space_group": "R-3m", "property": "Bader charges", "method": {"name": "r²SCAN, with Bader's analysis of the density", "program": "our DFT code", "known_error": "In our tests on over 100 crystals, our DFT code's and VASP's mean charges of an element differed by 0.01 e in the median, and by about 0.3 e at most, in perchlorates, where our DFT code's match a calculation with all the electrons."}, "notes": ["A Bader charge is not an oxidation state: in a salt it's usually smaller, and in an alloy it also counts how the atoms share the space.", "Our own script averages the atoms' charges, and gives any maximum of the density on a bond between two like atoms of a non-metal or metalloid to those atoms.", "The remaining notes are on the crystal's structure and ground state.", "The gap in r²SCAN is typically 20 to 30% too narrow, by our tests."], "structure": {"cell": {"a": 5.966, "c": 21.981}, "sites": [["Cs", "3a", 0, 0, 0], ["K", "6c", 0, 0, 0.2138], ["Mg", "3b", 0, 0, 0.5], ["Mg", "6c", 0, 0, 0.3791], ["H", "9e", 0.5, 0, 0], ["H", "18h", 0.1434, 0.8566, 0.558]], "relaxed_in": "r²SCAN", "starting_structure": "a calculated one, made by putting other elements into a structure from the Materials Project or the Crystallography Open Database and relaxing it with the learned potential PET-OMat"}, "values": {"mean_charges_e": {"Cs": 0.73, "K": 0.83, "Mg": 1.65, "H": -0.82}, "mean_basin_volumes_Å3": {"Cs": 33.2, "K": 22.2, "Mg": 5.9, "H": 14.5}}, "ground_state": {"method": "r²SCAN", "program": "our DFT code", "energy_above_hull_meV_per_atom": 34, "magnetic_order": "none"}, "run_times": {"this_property": ["Our DFT code, r²SCAN single point with Bader charges (15 atoms, 196 k-points): 14 s on 4 vCPUs (Intel Xeon)."]}}